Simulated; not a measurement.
{"formula": "PrAl3(BO3)4", "space_group": "C2/c", "property": "phonon spectrum", "method": {"name": "harmonic phonons by finite displacements in r²SCAN", "program": "Our DFT code for the forces and phonopy 4.13 for the interpolation, with our own scripts for the force constants and sums", "known_error": "In our tests of r²SCAN on insulators without moments, the highest optical frequency at Γ, without any longitudinal shift, was typically 1.3% from the measured one (91 crystals) and the entropy at 298 K 1.2% (62), with nine in ten within about 6 and 4%, but one soft polar mode was 30% too low."}, "notes": ["The force constants are from frozen waves at 6 distinct wavevectors, on a superlattice that is at least 11 Å across.", "The LO–TO splitting is from Born charges and ε∞ found by perturbation theory in our DFT code with r²SCAN.", "The optical frequencies at Γ are without the shift of the longitudinal modes.", "The sums over the modes are given whether or not the crystal survives to each temperature, and leave out anharmonicity and thermal expansion.", "The sums also lack the part of the 4f electrons that are held in the core.", "An instability between the calculated wavevectors could be missed, as could a weak one to a uniform strain.", "The Debye temperature is that of a Debye spectrum with the same mean frequency, and can lie far from the usual one, which rests on the sound waves.", "The dispersion's lines are in the reciprocal axes of the conventional cell, and run from Γ up to the wave that doubles the primitive cell. A point with * is interpolated, which is least sure for the lowest branches, and can make a real mode imaginary. At ζ = 0 the longitudinal modes have their shift for that direction. Only the lowest and the highest modes are listed, and … stands for the rest.", "Wavevectors q are in the reciprocal axes of the conventional cell. After ≡ comes the shortest equivalent one.", "Our tests of these vibrations against measurement had no crystal with a partly filled 4f shell in the core.", "The remaining notes are on the crystal's structure and ground state.", "Pr is calculated as trivalent, with its 4f electrons held in the core, so their moment and levels are left out. Its PAW file is pslibrary's, regenerated with an added f projector that was set by agreement with VASP.", "Pr's filled 4f level can really lie above the anions' bands, and narrow the gap greatly.", "The gap in r²SCAN is usually too narrow, unless a real 4f level lies inside it."], "structure": {"cell": {"a": 7.282, "b": 9.377, "c": 11.157, "beta": 103.49}, "sites": [["Pr", "4e", 0, 0.0379, 0.25], ["Al", "4e", 0, 0.5899, 0.25], ["Al", "8f", 0.0556, 0.251, 0.5286], ["B", "8f", 0.1925, 0.3159, 0.2222], ["B", "8f", 0.2478, 0.4709, 0.9938], ["O", "8f", 0.0614, 0.2454, 0.1365], ["O", "8f", 0.0941, 0.3982, 0.9252], ["O", "8f", 0.0964, 0.0999, 0.9402], ["O", "8f", 0.1604, 0.2622, 0.7055], ["O", "8f", 0.1861, 0.4584, 0.2432], ["O", "8f", 0.2489, 0.1189, 0.4958]], "relaxed_in": "r²SCAN", "starting_structure": "a calculated one from the Materials Project"}, "values": {"has_imaginary_modes": false, "highest_frequency_cm-1": 1488, "optical_frequencies_at_gamma_cm-1": [58, 82, 90, 109, 110, 122, 167, 168, 173, 188, 204, 206, 208, 229, 231, 238, 244, 249, 262, 264, 270, 275, 280, 291, 296, 304, 305, 309, 313, 313, 321, 332, 340, 345, 347, 354, 364, 373, 375, 376, 382, 384, 390, 391, 395, 404, 408, 412, 415, 420, 429, 440, 440, 452, 454, 456, 468, 474, 474, 483, 489, 491, 502, 512, 517, 529, 533, 533, 546, 603, 606, 612, 636, 636, 650, 656, 657, 667, 678, 684, 692, 694, 697, 699, 701, 712, 725, 742, 760, 762, 769, 770, 794, 956, 959, 974, 987, 1001, 1006, 1023, 1029, 1226, 1229, 1246, 1251, 1260, 1265, 1274, 1295, 1295, 1298, 1306, 1328, 1374, 1385, 1393, 1412], "highest_longitudinal_frequency_at_gamma_cm-1": 1488, "frequencies_at_zone_boundary_cm-1": {"q = (0, 0, 1/2)": [49, 49, 74, 74, 93, 93, 110, 110, 129, 129, 162, 162, 208, 208, 219, 219, 225, 225, 239, 239, 250, 250, 272, 272, 274, 274, 281, 281, 305, 305, 315, 315, 323, 323, 326, 326, 348, 348, 361, 361, 374, 374, 378, 378, 393, 393, 397, 397, 407, 407, 414, 414, 433, 433, 441, 441, 456, 456, 460, 460, 475, 475, 490, 490, 499, 499, 518, 518, 537, 537, 560, 560, 606, 606, 622, 622, 646, 646, 654, 654, 675, 675, 696, 696, 698, 698, 699, 699, 727, 727, 753, 753, 770, 770, 797, 797, 959, 959, 980, 980, 1004, 1004, 1027, 1027, 1228, 1228, 1248, 1248, 1266, 1266, 1293, 1293, 1296, 1296, 1326, 1326, 1388, 1388, 1414, 1414], "q = (1/2, 1/2, 0)": [73, 82, 92, 98, 134, 136, 138, 171, 175, 181, 182, 190, 200, 205, 220, 226, 234, 246, 248, 251, 263, 266, 274, 275, 281, 288, 292, 298, 309, 311, 315, 317, 323, 328, 330, 333, 338, 341, 344, 352, 353, 361, 370, 378, 390, 393, 398, 400, 407, 413, 413, 418, 430, 434, 440, 446, 452, 453, 456, 460, 473, 474, 485, 488, 488, 497, 501, 514, 517, 520, 535, 545, 613, 622, 628, 632, 638, 642, 644, 652, 683, 686, 688, 690, 695, 698, 699, 710, 716, 740, 742, 758, 762, 772, 775, 800, 965, 967, 982, 987, 1012, 1013, 1019, 1023, 1218, 1222, 1240, 1245, 1259, 1264, 1274, 1279, 1300, 1302, 1339, 1364, 1387, 1389, 1414, 1464], "q = (1/2, 1/2, 1/2)": [75, 79, 90, 98, 123, 132, 148, 165, 173, 186, 186, 190, 193, 208, 216, 230, 236, 242, 249, 252, 259, 266, 276, 278, 280, 281, 291, 302, 308, 313, 313, 318, 320, 325, 331, 332, 338, 341, 352, 354, 365, 368, 372, 373, 379, 391, 398, 404, 407, 412, 414, 419, 424, 439, 443, 446, 450, 455, 458, 470, 475, 480, 484, 486, 489, 492, 494, 499, 517, 527, 536, 540, 610, 624, 628, 629, 638, 641, 645, 654, 682, 686, 689, 692, 697, 698, 701, 706, 722, 725, 754, 760, 761, 772, 781, 791, 960, 974, 981, 985, 1013, 1013, 1020, 1022, 1214, 1227, 1230, 1256, 1261, 1267, 1272, 1280, 1294, 1324, 1327, 1356, 1383, 1388, 1408, 1466], "q = (1, 0, 0) ≡ (0, 1, 0)": [86, 96, 111, 111, 134, 136, 142, 172, 190, 193, 200, 206, 206, 211, 220, 224, 249, 251, 258, 258, 265, 270, 274, 275, 276, 277, 281, 286, 305, 309, 323, 331, 332, 336, 342, 346, 349, 351, 356, 356, 368, 369, 372, 373, 378, 387, 395, 403, 408, 412, 413, 415, 418, 430, 435, 437, 447, 455, 460, 469, 471, 473, 475, 480, 485, 492, 514, 519, 525, 530, 536, 537, 616, 620, 622, 626, 642, 646, 647, 652, 681, 686, 688, 693, 699, 701, 703, 711, 714, 717, 750, 750, 755, 780, 780, 782, 968, 976, 985, 992, 1014, 1019, 1019, 1022, 1193, 1194, 1216, 1241, 1253, 1254, 1264, 1293, 1300, 1328, 1329, 1374, 1398, 1421, 1437, 1463], "q = (1, 0, 1/2) ≡ (0, 1, 1/2)": [95, 95, 111, 111, 133, 133, 158, 158, 195, 195, 197, 197, 210, 210, 229, 229, 245, 245, 249, 249, 266, 266, 271, 271, 282, 282, 299, 299, 311, 311, 314, 314, 340, 340, 342, 342, 349, 349, 361, 361, 364, 364, 374, 374, 392, 392, 395, 395, 412, 412, 421, 421, 426, 426, 434, 434, 435, 435, 443, 443, 476, 476, 478, 478, 495, 495, 523, 523, 527, 527, 540, 540, 614, 614, 624, 624, 646, 646, 654, 654, 685, 685, 686, 686, 696, 696, 711, 711, 717, 717, 749, 749, 765, 765, 784, 784, 972, 972, 988, 988, 1015, 1015, 1022, 1022, 1194, 1194, 1228, 1228, 1253, 1253, 1275, 1275, 1307, 1307, 1370, 1370, 1395, 1395, 1456, 1456]}, "dispersion_cm-1": {"(ζ, 0, 0)": {"ζ = 0": [0, 0, 0, 58, 90, 96, 109, 110, 122, 168, 169, 173, 188, 204, 206, 208, 229, "…", 1342, 1385, 1393, 1412, 1438], "ζ = 1/2*": [79, 87, 103, 106, 122, 126, 140, 151, 158, 166, 174, 204, 205, 211, 224, "…", 1365, 1395, 1399, 1431, 1436], "ζ = 1": [86, 96, 111, 111, 134, 136, 143, 172, 190, 193, 200, 205, 206, 211, 220, 224, "…", 1374, 1398, 1421, 1437, 1463]}, "(0, ζ, 0)": {"ζ = 0": [0, 0, 0, 58, 82, 90, 109, 122, 122, 167, 169, 173, 188, 204, 206, 209, 229, "…", 1357, 1374, 1385, 1393, 1488], "ζ = 1/2*": [68, 78, 93, 103, 110, 115, 116, 145, 181, 183, 194, 199, 203, 212, 214, "…", 1368, 1374, 1407, 1419, 1479], "ζ = 1": [86, 96, 111, 111, 134, 136, 143, 172, 190, 193, 200, 205, 206, 211, 220, 224, "…", 1374, 1398, 1421, 1437, 1463]}, "(0, 0, ζ)": {"ζ = 0": [0, 0, 0, 58, 82, 90, 109, 110, 142, 168, 169, 173, 188, 204, 206, 208, 229, "…", 1328, 1385, 1393, 1412, 1415], "ζ = 1/4*": [31, 35, 61, 63, 83, 90, 105, 113, 135, 147, 156, 192, 192, 208, 209, "…", 1328, 1386, 1391, 1413, 1415], "ζ = 1/2": [49, 49, 74, 74, 93, 93, 110, 110, 129, 129, 162, 162, 207, 207, 219, 219, 225, 225, 239, 239, 250, 250, 272, 272, 274, 274, 281, 281, 305, 305, "…", 1293, 1293, 1296, 1296, 1326, 1326, 1388, 1388, 1414, 1414]}}, "density_of_states": {"bin_width_cm-1": 100, "percent_of_modes": [3, 7, 13, 16, 15, 5, 12, 8, 0, 3, 3, 0, 7, 4, 2]}, "mean_frequency_cm-1": 579, "mean_frequency_by_element_cm-1": {"Pr": 139, "Al": 412, "B": 914, "O": 546}, "debye_temperature_of_the_mean_frequency_K": 1111, "widest_gap_cm-1": 164, "branch_groups": [{"branches": 96, "range_cm-1": [0, 846], "kinetic_energy_percent": {"O": 62, "Al": 19, "B": 13}}, {"branches": 4, "range_cm-1": [956, 994], "kinetic_energy_percent": {"O": 97}}, {"branches": 4, "range_cm-1": [1001, 1029], "kinetic_energy_percent": {"O": 97}}, {"branches": 16, "range_cm-1": [1193, 1488], "kinetic_energy_percent": {"B": 71, "O": 29}}], "zero_point_energy_meV_per_atom": 107.8, "vibrational_free_energy_meV_per_atom": {"50 K": 108, "100 K": 107, "200 K": 103, "298 K": 93, "600 K": 35, "1000 K": -91}, "vibrational_entropy_J_per_K_mol_atoms": {"50 K": 0.4, "100 K": 2.1, "200 K": 6.9, "298 K": 11.9, "600 K": 24.4, "1000 K": 35.7}, "isochoric_heat_capacity_J_per_K_mol_atoms": {"50 K": 1.1, "100 K": 4.1, "200 K": 10.4, "298 K": 14.6, "600 K": 20.7, "1000 K": 23.1}, "isochoric_specific_heat_at_298_K_J_per_g_K": 0.64, "mean_on_site_force_constant_N_per_m": {"Pr": 240, "Al": 307, "B": 637, "O": 374}, "rms_displacement_along_one_axis_at_298_K_Å": {"Pr": 0.07, "Al": 0.06, "B": 0.064, "O": 0.072}, "rms_displacement_along_one_axis_at_0_K_Å": {"Pr": 0.033, "Al": 0.043, "B": 0.049, "O": 0.052}, "rms_displacement_by_axis_at_298_K_Å": {"Pr": {"a": 0.068, "b": 0.069, "c": 0.074}, "Al": {"a": 0.061, "b": 0.059, "c": 0.061}, "B": {"a": 0.065, "b": 0.06, "c": 0.068}, "O": {"a": 0.074, "b": 0.068, "c": 0.078}}}, "ground_state": {"method": "r²SCAN", "program": "our DFT code", "energy_above_hull_meV_per_atom": 0, "magnetic_order_without_4f_moments": "none"}, "notes_on_the_results": {"notes": ["The zone's boundary is listed only where a wave doubles the cell. The softest mode there has 61% of its kinetic energy on Pr and 25% on O. Pr moves furthest."]}, "run_times": {"this_property": ["Our DFT code, r²SCAN single point (40 atoms, 32 k-points): 68 s on 4 vCPUs (Intel Xeon).", "Our DFT code, r²SCAN single point, 273 runs: from 6 s (40 atoms, 32 k-points) to 99 s (80 atoms, 16 k-points) on 16 vCPUs, summing to 2.6 h.", "Our DFT code, r²SCAN DFPT permittivity and Born charges with their ground state (40 atoms, 30 k-points): 3.6 min on 16 vCPUs (Intel Xeon).", "phonopy, phonon spectrum and thermal properties from given force constants (40 atoms): 13 s on 4 vCPUs (AMD EPYC).", "phonopy, phonon density of states from given force constants (40 atoms): 5 s on 4 vCPUs (AMD EPYC).", "phonopy, phonon dispersion from given force constants (40 atoms): 2 s on 4 vCPUs (AMD EPYC).", "Together these used 43 vCPU-hours."]}}